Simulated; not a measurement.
{"formula": "Si3N4", "space_group": "P6_3/m", "property": "point defect", "of": {"defect": "Pb on Si's site"}, "method": {"name": "DD-RSH-CAM supercell at one k-point, with the atoms relaxed from where r²SCAN left them after a search in PBEsol, and corrected for its size, with r²SCAN's changes of energy in a larger supercell of 168 atoms", "program": "VASP 6.6.1, with our DFT code for the band gap and the permittivities, and pydefect 0.10.1 for the correction", "known_error": "This sort of defect wasn't checked systematically, but donors' levels deeper than 0.1 eV were 0.4 eV from measured ones on average, and anion vacancies' 0.2 eV; those tests had no larger supercell and no relaxation in the hybrid. This method failed a later check on impurities of many sorts, though it would have passed without the cases in Ge. It missed 6 of 24 measured levels, and we allowed at most a fifth. With each missed one put at a band edge, it was off by 19% of the gap on average, and a guess of mid-gap by 28%. That leaves out 82 more, which it hadn't settled or hadn't been run for. Of the 17 in hosts other than Ge it missed 3, and was off by 14%, against that guess's 25%."}, "notes": ["VASP then relaxed the perfect cell and eight of the defect's structures in DD-RSH-CAM, on the same lattice. The perfect cell's atoms moved by up to 0.01 Å, which gained 0.00 eV, and the defect's structures were given the same moves beforehand. The valence-band top is the perfect cell's highest level, moved by r²SCAN's step from its k-point to the true top. The gap of 6.92 eV is DD-RSH-CAM's by our DFT code on r²SCAN's structure, plus the 0.01 eV by which relaxing widened it at the cell's k-point. DD-RSH-CAM's share of exact exchange falls from 100% at short range to 25% at long range, which is the inverse of the crystal's electronic permittivity, and is half way between at 0.3 Å.", "An electron that might trap itself beside it wasn't sought. Only the nearest neighbours are listed, so longer bonds may be left out.", "The remaining notes are on the crystal's structure and ground state.", "The gap in r²SCAN is typically 20 to 30% too narrow, by our tests."], "caution": "Some of these results are doubtful; see the notes after them.", "values": {"host_band_gap_eV": 6.92, "stable_charges": null, "transition_levels": [{"charges": "+1/0", "above_valence_band_eV": null, "below_conduction_band_eV": null}, {"charges": "0/-2", "above_valence_band_eV": 4.09, "below_conduction_band_eV": 2.83}, {"charges": "-2/-4", "above_valence_band_eV": 6.62, "below_conduction_band_eV": 0.29}]}, "structure": {"cell": {"a": 7.606, "c": 2.906}, "sites": [["Si", "6h", 0.1755, 0.4061, 0.25], ["N", "2c", "1/3", "2/3", 0.25], ["N", "6h", 0.3303, 0.2991, 0.25]], "relaxed_in": "r²SCAN", "starting_structure": "a measured one from the Crystallography Open Database"}, "ground_state": {"method": "r²SCAN", "program": "our DFT code", "energy_above_hull_meV_per_atom": 0, "magnetic_order": "none"}, "notes_on_the_results": {"notes": ["Charges from +2 to −4 were calculated, in a supercell of 84 atoms whose images lie 9.6 Å apart. There, at one mean-value k-point, away from Γ, VASP relaxed 37 defect structures with PBEsol, and then, with r²SCAN, the best at each charge that the defect held. A relaxation stops, often at its first step in the second functional, once it is predicted to gain under 4 meV more in the first or 8 meV in the second, and that gain is counted. One that runs out of steps may have up to 50 meV left. The size correction (after Kumagai and Oba) uses a static permittivity of 7.7.", "The study in r²SCAN has these doubts. A hole traps itself beside it by 0.24 eV, and in the perfect crystal by 0.16 eV, so the defect hardly binds it, and the energy and levels at a charge of +1 aren't counted. The hybrid started only from its structures, so a level beside a charge of +1 isn't settled here either.", "With r²SCAN, VASP also relaxed the states that are stable or nearly so in a larger supercell, of 168 atoms whose images lie 13.2 Å apart, and corrected them likewise. That changed their energies by −0.04 eV at +1, −0.05 eV at 0, +0.01 eV at −1, +0.02 eV at −2 and +0.20 eV at −4. DD-RSH-CAM wasn't run in that cell, and its energies at those charges are given the same changes.", "As the Fermi level rises through the gap, the defect's charge seems to go from +1 to 0, then −2, then −4. (+1/0) isn't settled, and came out 0.64 eV above the valence-band top and 6.28 eV below the conduction-band bottom. (0/−2) lies 4.09 eV above the valence-band top and 2.83 eV below the conduction-band bottom. It takes more than one electron at once (negative U), and there the charge −1 lies 1.01 eV higher. (−2/−4) lies 6.62 eV above the valence-band top and 0.29 eV below the conduction-band bottom. It takes more than one electron at once (negative U), and there the charge −3 lies 0.24 eV higher.", "Counting from the valence-band top, the study from r²SCAN's energies, in HSE06's gap of 5.8 eV, has (+1/0) at 0.24 eV; (0/−2) at 3.16 eV. That puts (+1/0) 5.53 eV and (0/−2) 2.61 eV below HSE06's conduction-band bottom. That study's energy at a charge of +1 isn't plain r²SCAN's, whose self-interaction tends to spread a carrier. The trapped hole's energy is taken from its orbital, as calculated in the same structure without that carrier. Not all of that study's levels are settled.", "At a charge of 0, it has 4 N at 2.03 Å, where Si had 4 N at 1.73 Å. At a charge of +1, with one unpaired electron and 67% of the atoms' spin on one N, it has 4 N at 2.01 to 2.12 Å, where Si had 4 N at 1.73 Å. At a charge of −2, it has 4 N at 2.20 to 2.59 Å, where Si had 4 N at 1.73 Å (of which 1 N is now 3.76 Å away), and lies 1.9 Å off the site. At a charge of −4, it has 4 N at 2.21 to 2.58 Å, where Si had 4 N at 1.73 Å (of which 1 N is now 3.65 Å away), and lies 1.9 Å off the site.", "The defect's own relaxation in DD-RSH-CAM gained 0.09 eV at +2, 0.04 eV at +1, 0.02 eV at 0, 0.03 eV at −1, 0.02 eV at −2, 0.03 eV at −3 and 0.03 eV at −4.", "The following capture's numbers are only for information, and aren't settled, since its level isn't. At a charge of +1 the defect can capture an electron from the conduction-band bottom, which frees 6.28 eV. The atoms then move, by 2.1 amu^½ Å in mass-weighted distance, and give 0.95 eV to phonons, so the emission peaks at 5.33 eV. Of that relaxation, 0.23 eV is the correction for the cell's size, mostly for the ions' polarisation beyond it. The motion and its forces are only those within the cell. By the forces that set off that motion, the phonons' mean energy is 81 meV, and so the Huang–Rhys factor is 12. That makes the band 0.65 eV wide at half its height in the cold, and 0.68 eV at 300 K. The two states' parabolas cross 7.5 eV up, which is the classical barrier to capture without light. Any error in DD-RSH-CAM's gap passes into these energies.", "Spin–orbit coupling is left out, and could move a level in the 6p shell of Pb by half an eV or more, though hardly one in its 6s shell. That near the conduction-band bottom, and at so high a charge, (−2/−4) may not lie in the gap at all, given the error of the correction for the cell's size.", "In the study in r²SCAN, the last electron at a charge of −4 is bound hardly more deeply, if at all, than one that traps itself in the perfect crystal, which gains perhaps 0.28 eV with its self-interaction avoided. So it may belong or pass to the host, and that charge may not be stable.", "The functionals r²SCAN and HSE06 agree that this defect can turn negative (an acceptor level), and that it is stable at a charge of 0 and −2. A level counts here however deep it is, and needn't dope the crystal. Further charges may be stable in HSE06. The defect has no settled list of charges in DD-RSH-CAM. The one level that can be compared is (0/−2): r²SCAN, HSE06 and DD-RSH-CAM put it 55%, 57% and 59% of the way up their gaps, and differ by 4% of the gap. Levels that aren't settled in DD-RSH-CAM are left out of this comparison, and the functionals may differ more on those. These results aren't independent: each hybrid starts from r²SCAN's structures and spins and tries no other charge, and r²SCAN takes HSE06's band edges.", "Across a series of dopants on Si's site in this crystal, r²SCAN, HSE06 and DD-RSH-CAM mostly agree on the trend of the levels that all three give as values. Among 17 dopants, 121 pairs of those levels have the same charges and lie at least 5% of the gap apart in some functional, and all three put 120 of these pairs in the same order. That leaves out any level that one of them doesn't settle, on which they may agree less. On whether a dopant can turn positive, negative, both or neither anywhere in the gap, they agree for 11 of the 12 whose stable charges all three give."]}, "run_times": {"this_property": ["Our DFT code, r²SCAN DFPT permittivity and Born charges with their ground state (14 atoms, 72 k-points, further k-points of its own for the field's response): 6 s on 16 vCPUs (Intel Xeon).", "Our DFT code, RPA@r²SCAN dielectric matrix at one q-point with its ground state (14 atoms, 3 k-points, 1,307 empty bands, 150 eV screening cutoff): 10 s on 16 vCPUs (AMD EPYC).", "Our DFT code, DD-RSH-CAM single point (14 atoms, 63 k-points): 14 s on 16 vCPUs (AMD EPYC).", "Our DFT code, DD-RSH-CAM's screened stand-in single point with band energies (14 atoms, 63 k-points, bands at 6 k-points): 41 s on 16 vCPUs (AMD EPYC).", "Our DFT code, r²SCAN single point (14 atoms, 72 k-points): 5 s on 4 vCPUs (AMD EPYC).", "Our DFT code, HSE06 single point with band energies (14 atoms, 63 k-points, bands at 6 k-points): 34 s on 16 vCPUs (AMD EPYC).", "Our DFT code, r²SCAN single point with band energies (14 atoms, 160 k-points, bands at 4 k-points): 6 s on 4 vCPUs (AMD EPYC).", "Our DFT code, r²SCAN DFPT Γ-point phonons, permittivity and Born charges with their ground state (14 atoms, 72 k-points, further k-points of its own for the field's response): 18 s on 16 vCPUs (AMD EPYC).", "pydefect, finite-size charge corrections, 53 runs: 2 to 7 s each on 4 vCPUs (AMD EPYC), summing to 2.6 min.", "Its runs, timed or not, include those on the perfect crystal, and the semilocal search for the defect's structures."]}}